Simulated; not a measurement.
{"formula": "Ni5Si2P3", "space_group": "Pbca", "property": "relaxed structure and formation energy", "method": {"name": "r²SCAN", "program": "dft", "known_error": "On compounds other than oxides and halides in our tests, it missed measured formation enthalpies by 0.06 eV per atom and volumes by 1.6% on average. Its competing phases and elements may have used any of our builds. Put on one zero, their energies agreed within 0.13 meV per atom in nine of ten, but about one magnetic run in fifty ended in another state."}, "notes": ["The hull is built from a list of measured and predicted phases of these elements, in the same method. Most of those were relaxed by a learned potential and then loosely by DFT, which in a few left the potential's cell as it was.", "In our tests the cohesive energies of 22 transition metals missed by 0.4 eV per atom on average, and a compound carries its elements' errors in proportion.", "The states at the Fermi level are averaged over about 0.1 eV.", "A label such as Ni1 counts that element's sites, in the structure's order.", "The formation energy is relative to ferromagnetic fcc Ni, diamond Si and black P (measured enthalpies usually start from red P or else from white P, which lies higher).", "Our list of phases has no other structure of this formula, so none was compared."], "caution": "Some of these results are doubtful; see the notes after them.", "structure": {"cell": {"a": 4.889, "b": 33.978, "c": 5.913}, "sites": [["Ni", "8c", 0.0231, 0.1261, 0.301], ["Ni", "8c", -0.0064, 0.0797, 0.6972], ["Ni", "8c", 0.0169, 0.5202, 0.3053], ["Ni", "8c", -0.0046, 0.6738, 0.8011], ["Ni", "8c", 0.0072, 0.2197, 0.28], ["Si", "8c", 0.1877, 0.1255, 0.9297], ["Si", "8c", 0.2308, 0.2271, 0.9113], ["P", "8c", 0.1749, 0.5233, 0.9422], ["P", "8c", 0.3243, 0.0783, 0.4377], ["P", "8c", 0.1765, 0.674, 0.4353]], "relaxed_in": "r²SCAN", "before_relaxation": {"source": "a measured one from the Crystallography Open Database", "space_group": "Pbca", "cell": {"a": 4.932, "b": 34.14, "c": 5.941}, "sites": [["Ni", "8c", 0.0005, 0.1237, 0.2739], ["Ni", "8c", 0.0023, 0.0685, 0.7946], ["Ni", "8c", 0.0081, 0.5214, 0.3056], ["Ni", "8c", 0.01, 0.6719, 0.7982], ["Ni", "8c", 0.0117, 0.2219, 0.2881], ["Si", "8c", 0.1846, 0.1242, 0.9299], ["Si", "8c", 0.229, 0.2248, 0.9161], ["P", "8c", 0.1672, 0.522, 0.9342], ["P", "8c", 0.1941, 0.0728, 0.4284], ["P", "8c", 0.201, 0.6768, 0.4261]]}}, "values": {"formation_energy_eV_per_atom": -0.45, "energy_above_hull_meV_per_atom": 32, "cohesive_energy_eV_per_atom": 4.73, "band_gap_eV": 0.0, "states_at_fermi_level_per_eV_per_atom": 0.29, "unenhanced_sommerfeld_coefficient_mJ_per_K2_per_mol_of_atoms": 0.69, "density_g_per_cm3": 5.99, "volume_Å3_per_atom": 12.28, "magnetic_order": "none", "dimensions_of_bonding": 3, "is_polar": false, "nearest_neighbours_Å": {"Ni–P": 2.2, "Ni–Si": 2.25}, "neighbours": {"Ni1": "2 Si at 2.29 and 2.34 Å, 4 P (1 at 2.33, 1 at 2.34 and 2 at 2.36 Å) and 4 Ni (2 at 2.52, 1 at 2.83 and 1 at 2.86 Å)", "Ni2": "4 P (3 at 2.23 to 2.31 and 1 at 2.90 Å), 2 Si at 2.28 Å and 3 Ni (2 at 2.52 and 1 at 2.83 Å)", "Ni3": "6 P (5 at 2.24 to 2.28 and 1 at 2.96 Å) and 3 Ni (2 at 2.53 and 1 at 2.68 Å) [1 more P at 3.55 Å]", "Ni4": "2 P at 2.20 and 2.34 Å, 4 Si at 2.32 to 2.47 Å and 4 Ni (2 at 2.52, 1 at 2.86 and 1 at 2.93 Å)", "Ni5": "2 P at 2.20 and 2.38 Å, 4 Si at 2.25 to 2.52 Å and 2 Ni at 2.47 Å", "Si1": "6 Ni at 2.28 to 2.38 Å and 2 P at 2.52 and 2.55 Å", "Si2": "6 Ni at 2.25 to 2.52 Å", "P1": "6 Ni (5 at 2.24 to 2.28 and 1 at 2.90 Å) and 1 P at 2.43 Å", "P2": "6 Ni (5 at 2.23 to 2.36 and 1 at 2.96 Å) and 1 Si at 2.52 Å", "P3": "6 Ni at 2.20 to 2.38 Å and 1 Si at 2.55 Å"}, "shortest_distances_of_other_pairs_Å": {"Si–Si": 3.08}, "lowest_mixture_of_other_formulas": [{"formula": "NiP2", "space_group": "Pnnm", "share_of_atoms": 0.386, "formation_energy_eV_per_atom": -0.436, "structure_is_by_analogy": true}, {"formula": "Ni6Si2P", "space_group": "P-62m", "share_of_atoms": 0.386, "formation_energy_eV_per_atom": -0.533, "structure_is_by_analogy": true}, {"formula": "NiSi", "space_group": "Pnma", "share_of_atoms": 0.229, "formation_energy_eV_per_atom": -0.475, "structure_is_from": "the Materials Project"}], "energy_above_that_mixture_meV_per_atom": 32}, "measured": ["Measured at an unlisted temperature: a = 4.932 Å, b = 34.140 Å and c = 5.941 Å (Il'nitskaya et al., Kristallografiya 37, 146, 1992; COD 1535793). The relaxed volume is 1.8% smaller. In the measured cell, the relaxed fractional coordinates put the farthest atom 0.69 Å from its measured place. One P atom's nearest P in the measured crystal lies at 2.62 Å, and in the relaxed one those two lie 3.15 Å apart. One Ni atom's 2 nearest Si in the measured crystal lie at a mean of 2.53 Å, and in the relaxed one the same atoms lie at a mean of 2.28 Å. Either the calculation or the measurement may be at fault, since published coordinates are often much less sure than the cell.", "Measured: volume 12.50 Å³/atom (diffraction)."], "notes_on_the_results": {"notes": ["DFT reaches this structure both by itself and after a learned potential has taken the relaxation's first steps. No distortion of lower symmetry was looked for, except any that an order of spins or orbitals brings, so the crystal may be unstable against one.", "Its formula gives only the ratio of its atoms. Judged by their distances, some form P2 groups.", "The crystal's relaxation moved far from the starting structure.", "Through its 2 to 6 P, each Ni shares faces with 0 to 2 Ni, edges with 0 to 6 Ni, and corners with 8 to 12 Ni (Ni–P–Ni 65 to 135°). That count leaves out Si.", "The NiP₂ in the mixture lies 20 meV per atom below a measured form, which is in space group C2/c (COD 1526196).", "No lower state came from starting with parallel spins."]}, "run_times": {"relaxation_and_ground_state": ["The learned potential PET-OMat, first guess at the structure, which DFT may not use (80 atoms): 25 s on 4 vCPUs (AMD EPYC).", "r²SCAN single point, 6 runs (80 atoms): from 33 s (36 k-points, light settings) to 78 s (84 k-points) on 16 vCPUs, summing to 5.0 min.", "r²SCAN relaxation, 3 runs (80 atoms): from 65 s (48 k-points, 5 steps) to 3.2 min (84 k-points, 4 steps) on 16 vCPUs (Intel Xeon), summing to 5.5 min.", "r²SCAN single point with band energies (80 atoms, 48 k-points, bands at 76 k-points): 2.9 min on 16 vCPUs (Intel Xeon).", "Together these used 3.6 vCPU-hours."]}}